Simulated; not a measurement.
{"formula": "IrP3O9", "space_group": "Cc", "property": "band gap", "method": {"name": "HSE06, without phonons or spin–orbit coupling, but for the values that name the coupling", "program": "dft", "known_error": "We have no test on such crystals, and in our tests on nine compounds of Pd, Pt or Ir without moments, none an oxide, fluoride or chloride, HSE06 missed the measured gap by 0.3 eV on average, either way."}, "notes": ["If this gap lies between the filled and the empty d levels of Ir, excitations within that shell can absorb light far below it.", "The change that spin–orbit coupling makes to the gap is from HSE06 made self-consistent with it.", "HSE06's band edges weren't searched for again with the coupling, so its gap with that may really be narrower.", "Coordinates of k are in the reciprocal axes of the conventional cell.", "The remaining notes are on the crystal's structure and ground state.", "A real form can lie above another if it is made at high pressure or temperature. DFT can also misrank two forms, as r²SCAN puts rutile above anatase, and hcp Co above bcc."], "caution": "The crystal's structure or ground state is in some doubt; see the notes after the results.", "values": {"band_gap_eV": 4.3, "gap_type": "direct", "valence_top_at": "zone-boundary point k = (0, 1, 0)", "conduction_bottom_at": "zone-boundary point k = (0, 1, 0)", "least_direct_gap_eV": 4.3, "band_gap_with_spin_orbit_eV": 4.14, "least_direct_gap_with_spin_orbit_eV": 4.14}, "structure": {"cell": {"a": 13.118, "b": 19.257, "c": 9.378, "beta": 127.23}, "sites": [["Ir", "4a", 0, 0.0798, 0], ["Ir", "4a", 0.0027, 0.4114, 0.0041], ["Ir", "4a", 0.4793, 0.2561, 0.9684], ["P", "4a", 0.1243, 0.1961, 0.3012], ["P", "4a", 0.1276, 0.1356, 0.8074], ["P", "4a", 0.1447, 0.4746, 0.8384], ["P", "4a", 0.2237, 0.355, 0.7112], ["P", "4a", 0.2506, 0.3131, 0.2552], ["P", "4a", 0.2657, 0.0193, 0.7734], ["P", "4a", 0.3483, 0.1378, 0.6562], ["P", "4a", 0.3518, 0.1965, 0.1561], ["P", "4a", 0.3669, 0.4679, 0.6846], ["O", "4a", 0.0071, 0.2078, 0.2904], ["O", "4a", 0.0198, 0.1123, 0.8094], ["O", "4a", 0.0409, 0.4688, 0.8589], ["O", "4a", 0.0926, 0.1662, 0.6373], ["O", "4a", 0.0984, 0.1675, 0.1338], ["O", "4a", 0.1279, 0.3101, 0.5573], ["O", "4a", 0.1362, 0.3359, 0.0741], ["O", "4a", 0.1359, 0.4659, 0.2299], ["O", "4a", 0.1513, 0.4036, 0.7593], ["O", "4a", 0.1588, 0.0185, 0.1129], ["O", "4a", 0.2102, 0.2634, 0.3509], ["O", "4a", 0.2169, 0.145, 0.4622], ["O", "4a", 0.2214, 0.0731, 0.8543], ["O", "4a", 0.2175, 0.189, 0.9654], ["O", "4a", 0.2712, 0.4047, 0.6256], ["O", "4a", 0.2809, 0.4769, 0.0297], ["O", "4a", 0.3322, 0.0625, 0.7061], ["O", "4a", 0.3349, 0.2673, 0.2244], ["O", "4a", 0.333, 0.3238, 0.8841], ["O", "4a", 0.3361, 0.3656, 0.3932], ["O", "4a", 0.3518, 0.1876, 0.7809], ["O", "4a", 0.366, 0.1384, 0.272], ["O", "4a", 0.3678, 0.0184, 0.4405], ["O", "4a", 0.3987, 0.4937, 0.8577], ["O", "4a", 0.4592, 0.1411, 0.6497], ["O", "4a", 0.4586, 0.2079, 0.1436], ["O", "4a", 0.4804, 0.4495, 0.6909]], "relaxed_in": "r²SCAN", "starting_structure": "a calculated one from the Materials Project"}, "ground_state": {"method": "r²SCAN", "program": "dft", "energy_above_hull_meV_per_atom": 7, "band_gap_eV": 2.79, "band_gap_with_spin_orbit_eV": 2.62, "magnetic_order": "none"}, "notes_on_the_results": {"notes": ["The remaining notes are on the crystal's structure and ground state.", "The crystal lies 7 meV per atom above another structure of this formula, one from the Materials Project in space group P-1.", "The ground state's band edges weren't searched for again with spin–orbit coupling, so its gap with that may be too wide."]}, "run_times": {"this_property": ["HSE06 single point with band energies, 2 runs (78 atoms): 53 s (6 k-points, bands at 2 k-points) and 68 s (9 k-points, bands at 5 k-points) on 32 vCPUs.", "HSE06+SOC single point with band energies (78 atoms, 6 k-points, bands at 2 k-points): 8.5 min on 32 vCPUs (Intel Xeon).", "Together these used 5.6 vCPU-hours."]}}